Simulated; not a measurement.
{"formula": "La4AgGeO", "space_group": "Cmcm", "property": "electric field gradients and quadrupole couplings", "method": {"name": "r²SCAN", "program": "dft", "known_error": "In our tests on 74 crystals, 83 quadrupole couplings of various elements lay typically 10% from the measured ones, and within 25% four times in five, though small ones can be far off."}, "notes": ["The gradients are for atoms at rest. Vzz is the tensor's principal value of largest size. A coupling is the size of eQVzz/h, for the isotope's tabulated quadrupole moment Q (Stone, IAEA, INDC(NDS)-0833, 2021). A site's number counts its element's sites in the structure's order."], "caution": "Some of these results are doubtful; see the notes after them.", "structure": {"cell": {"a": 6.938, "b": 15.97, "c": 6.929}, "sites": [["La", "4c", 0, 0.069, 0.25], ["La", "4c", 0, 0.4316, 0.25], ["La", "8d", 0.25, 0.25, 0], ["Ag", "4c", 0, 0.6173, 0.25], ["Ge", "4c", 0, 0.8816, 0.25], ["O", "4c", 0, 0.2545, 0.25]], "relaxed_in": "r²SCAN", "starting_structure": "a calculated one from the Alexandria database"}, "values": {"sites": {"La1": {"Vzz_1e21_V_per_m2": -2.87, "asymmetry": 0.95, "Vzz_axis": "along a", "isotope": "139La", "quadrupole_coupling_size_MHz": 14.3, "highest_NQR_line_MHz": 2.77}, "La2": {"Vzz_1e21_V_per_m2": 4.73, "asymmetry": 0.88, "Vzz_axis": "along b (along its bonds to Ag and O)", "isotope": "139La", "quadrupole_coupling_size_MHz": 23.6, "highest_NQR_line_MHz": 4.63}, "La3": {"Vzz_1e21_V_per_m2": -15.0, "asymmetry": 0.53, "Vzz_axis": "towards a neighbouring O", "isotope": "139La", "quadrupole_coupling_size_MHz": 74.8, "highest_NQR_line_MHz": 15.6}, "Ag": {"Vzz_1e21_V_per_m2": 15.1, "asymmetry": 0.02}, "Ge": {"Vzz_1e21_V_per_m2": -6.77, "asymmetry": 0.01, "isotope": "73Ge", "quadrupole_coupling_size_MHz": 32.1, "highest_NQR_line_MHz": 5.35}, "O": {"Vzz_1e21_V_per_m2": 4.54, "asymmetry": 0.01, "isotope": "17O", "quadrupole_coupling_size_MHz": 2.81, "highest_NQR_line_MHz": 0.843}}}, "ground_state": {"method": "r²SCAN", "program": "dft", "energy_above_hull_meV_per_atom": 74, "magnetic_order": "none"}, "notes_on_the_results": {"notes": ["At Ag, Ge and O, a coarser mesh of k-points may change the gradient by up to a quarter, or by 0.04 × 10²¹ V/m² where it is small.", "Where the asymmetry is near 1, Vzz's sign and axis say little."]}, "run_times": {"this_property": ["r²SCAN single point with electric field gradients, 2 runs (14 atoms): 28 s (256 k-points) and 39 s (504 k-points) on 16 vCPUs (Intel Xeon)."]}}